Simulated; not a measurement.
{"material": "amorphous Si₇₇Ca₂₃ oxynitride with 52% N", "nominal_atomic_percent": {"Ca": 9.56, "N": 30.38, "O": 28.04, "Si": 32.02}, "how_its_cells_were_made": "The learned potential PET-MAD-S 1.6 cooled 6 melts of about 99 atoms (starting temperature 3600 to 4200 K) at 80 to 92 K/ps, with its pressure corrected to DFT's, to 45% of their starting temperature, and then to 300 K in a few ps. VASP, in r²SCAN+rVV10 without spin, then relaxed each glass's atoms and volume at 0 K. Springs kept the hot anions from pairing. So fast a quench leaves more disorder than a real glass has, and the composition may really crystallise or unmix.", "cell": "Number 2 of 6. One cell's values scatter about the glass's.", "atoms_in_the_cell": {"Ca": 10, "N": 30, "O": 27, "Si": 31}, "structure": {"method": "A learned potential's quench, last relaxed in r²SCAN+rVV10 by our DFT code.", "cubic_cell_side_angstrom": 10.737, "positions_angstrom": {"Ca": [[1.69, 5.27, 0.18], [9.82, 10.44, 10.2], [6.94, 4.36, 9.52], [4.78, 6.79, 0.65], [10.5, 8.93, 6.16], [7.46, 0.1, 7.27], [8.03, 4.61, 2.22], [3.95, 9.82, 7.86], [3.5, 4.09, 8.0], [0.42, 2.64, 8.99]], "N": [[10.24, 2.78, 6.6], [4.07, 9.35, 4.75], [7.95, 1.01, 3.21], [2.09, 5.88, 8.64], [6.37, 2.55, 4.86], [6.83, 6.47, 6.16], [2.6, 7.21, 1.32], [2.36, 7.79, 6.81], [6.54, 2.71, 1.64], [4.77, 6.29, 8.09], [9.45, 4.51, 8.66], [3.42, 8.29, 9.68], [7.97, 7.0, 8.81], [2.4, 0.6, 3.25], [3.24, 9.9, 1.46], [1.46, 3.0, 4.5], [10.36, 7.1, 4.95], [5.09, 4.26, 6.09], [4.97, 3.01, 9.53], [5.07, 0.75, 3.1], [9.22, 1.87, 0.8], [5.24, 0.06, 9.55], [0.92, 5.13, 6.15], [7.45, 3.03, 7.5], [6.82, 10.42, 4.97], [5.24, 1.45, 7.2], [0.8, 8.93, 0.02], [3.65, 2.03, 1.14], [9.4, 9.28, 3.75], [10.72, 7.24, 2.22]], "O": [[6.24, 7.98, 4.1], [3.96, 4.76, 0.48], [7.83, 10.1, 9.27], [2.28, 3.27, 9.95], [0.9, 0.59, 5.59], [6.32, 5.22, 3.81], [10.16, 4.6, 3.81], [1.07, 1.07, 0.79], [10.52, 7.01, 7.76], [10.29, 6.38, 10.35], [5.87, 8.77, 6.85], [8.89, 8.28, 0.43], [1.84, 5.35, 3.0], [4.45, 3.48, 3.24], [9.13, 0.44, 5.68], [8.9, 4.93, 5.99], [2.13, 7.77, 4.0], [6.35, 8.47, 10.64], [4.24, 6.64, 5.34], [8.28, 6.66, 3.43], [10.41, 0.48, 8.01], [7.12, 0.09, 0.88], [2.0, 2.74, 7.24], [7.21, 6.06, 0.49], [8.41, 8.75, 6.77], [0.59, 3.43, 1.82], [10.65, 1.34, 3.17]], "Si": [[10.35, 1.1, 6.53], [3.3, 7.07, 8.53], [7.35, 7.7, 7.27], [1.65, 6.96, 2.66], [4.98, 2.26, 2.2], [0.9, 4.09, 3.3], [8.92, 3.8, 7.18], [6.08, 2.78, 6.54], [5.45, 3.91, 4.42], [7.0, 6.6, 4.45], [9.58, 6.17, 8.84], [3.77, 10.32, 3.24], [5.2, 5.95, 6.52], [5.77, 9.13, 5.17], [1.23, 1.33, 4.15], [10.64, 1.91, 1.65], [10.21, 5.51, 5.23], [7.64, 7.45, 10.47], [10.47, 7.77, 0.59], [6.58, 10.1, 10.28], [8.49, 10.51, 4.24], [2.47, 8.64, 0.38], [5.22, 1.54, 8.86], [2.55, 0.75, 1.5], [1.08, 3.43, 6.14], [9.67, 7.68, 3.55], [3.73, 3.25, 10.69], [7.72, 1.45, 1.57], [6.45, 1.06, 4.04], [1.27, 6.41, 7.27], [3.15, 7.86, 5.25]]}}, "density": {"method": "The volume that VASP's r²SCAN+rVV10 gave after the learned potential's quench.", "known_error": "It was 4% from the measured density (root mean square) in 45 oxide glasses and dense films.", "g_per_cm3": 2.85}, "thermal_conductivity": {"method": "Calculated by the harmonic theory of Allen and Feldman, in r²SCAN+rVV10 without spin, by our plane-wave PAW DFT code. That relaxed the cell's atoms again at its volume, to 0.003 eV/Å, and found its force constants by perturbation theory, at 500 eV and Γ. They were interpolated to 4×4×4 wavevectors, with the long-ranged forces of the Born charges. A mode's diffusivity sums its couplings to the others by the heat flux, and we gave that sum's delta function a Gaussian's standard deviation of 1.5 meV, which is four spacings of the lower half of the modes. The modes have Bose–Einstein statistics, and the structure is frozen at every temperature. Anharmonicity, the long free paths of sound waves, any electrons' heat and a film's interfaces are left out.", "known_error": "It usually reads low, and it failed its check on films. For about 55 bulk oxide glasses at room temperature, it gave a median 0.8 of the measured value, and 0.65 to 1.1 for eight in ten. About a quarter of those were measured as diffusivities, which we multiplied by our own heat capacities. For 19 oxide and nitride films the median was 0.8 too, but that range was 0.5 to 1.6, and it predicted the changes between one laboratory's films no better than assuming none. In–Zn and In–Ga–Zn oxides read 0.45 to 0.75, and no oxide of Hf or Zr could be checked. Other temperatures are nearly unchecked, and the cold values can be much lower still, as Si₃N₄'s was at 100 K.", "at_300_k_w_per_m_k": 0.944, "along_x_y_and_z_at_300_k_w_per_m_k": [0.923, 0.999, 0.908], "by_temperature_w_per_m_k": {"100 K": 0.406, "150 K": 0.609, "200 K": 0.756, "250 K": 0.864, "300 K": 0.944, "400 K": 1.05, "500 K": 1.12, "600 K": 1.16}}, "dielectric_response": {"method": "Perturbation theory in r²SCAN+rVV10 by our DFT code, on a shifted 2×2×2 mesh, with the ions' part from the harmonic modes at Γ. One soft mode can dominate that part in a cell.", "known_error": "These weren't themselves checked against measurements. In 356 oxide cells both constants were a median 2% above those of a method in VASP, whose static constant erred by about 25% against measured oxides. That one was 1.6 to 1.8 times too high for five of nine films with much La or Zr, and only 0.4 to 0.6 of the four highest measured constants, those of Nb₂O₅, SrTa₂O₆, LaLuO₃ and a bismuth borate.", "electronic_dielectric_constant": 3.32, "static_dielectric_constant": 11.5, "mean_born_charges_e": {"Ca": 2.39, "N": -2.29, "O": -1.93, "Si": 3.12}}, "run_times": ["r²SCAN+rVV10 relaxation, perturbation theory with a field and Allen–Feldman sums in our DFT code (98 atoms): 378 s on 16 vCPUs (AMD EPYC)."]}